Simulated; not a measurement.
{"formula": "Rb2NaIrBr6", "space_group": "P-3m1", "property": "relaxed structure and formation energy", "method": {"name": "r²SCAN+rVV10", "program": "dft"}, "notes": ["The values with spin–orbit coupling rest on a further run, with no atom moved. All the others leave it out.", "The hull is built from a list of measured and predicted phases of these elements, in the same method. Most of those were relaxed by a learned potential and then loosely by DFT, which in a few left the potential's cell as it was.", "In our tests the cohesive energies of 22 transition metals missed by 0.4 eV per atom on average, and a compound carries its elements' errors in proportion.", "The formation energy is relative to bcc Rb, bcc Na, fcc Ir and solid Br₂.", "Our list of phases has no other structure of this formula, so none was compared.", "In our tests on compounds of Rh, Ir, Pd, Pt or Au with oxygen or a halogen, the gap in r²SCAN+rVV10 was typically 30 to 50% narrower than HSE06's, which may itself be too wide.", "With spin–orbit coupling a gap in r²SCAN+rVV10 is usually too narrow, so it needn't be nearer the real one than the gap without."], "values": {"formation_energy_eV_per_atom": -1.315, "energy_above_hull_meV_per_atom": 7, "cohesive_energy_eV_per_atom": 3.24, "band_gap_eV": 1.96, "gap_is_direct": false, "least_direct_gap_eV": 2.03, "density_g_per_cm3": 4.57, "volume_Å3_per_atom": 31.43, "magnetic_order": "none", "formation_energy_with_spin_orbit_eV_per_atom": -1.313, "band_gap_with_spin_orbit_eV": 1.81, "least_direct_gap_with_spin_orbit_eV": 1.81, "dimensions_of_bonding": 3, "is_polar": false, "nearest_neighbours_Å": {"Ir–Br": 2.51, "Na–Br": 2.84, "Rb–Br": 3.53}, "neighbours": {"Rb": "9 Br (3 at 3.53 and 6 at 3.66 Å)", "Na": "6 Br at 2.84 Å [NaBr₆ octahedron, angles 78 to 102°]", "Ir": "6 Br at 2.51 Å [IrBr₆ octahedron]", "Br": "1 Ir at 2.51 Å, 1 Na at 2.84 Å and 3 Rb (1 at 3.53 and 2 at 3.66 Å)"}, "shortest_distances_of_other_pairs_Å": {"Na–Ir": 3.38}, "lowest_mixture_of_other_formulas": [{"formula": "Rb3Ir2Br9", "space_group": "P6_3/mmc", "share_of_atoms": 0.467, "formation_energy_eV_per_atom": -1.089, "structure_is_by_analogy": true}, {"formula": "Rb3IrBr6", "space_group": "Pnma", "share_of_atoms": 0.333, "formation_energy_eV_per_atom": -1.361, "structure_is_by_analogy": true}, {"formula": "NaBr", "space_group": "Fm-3m", "share_of_atoms": 0.2, "formation_energy_eV_per_atom": -1.8, "structure_is_from": "the Materials Project"}], "energy_above_that_mixture_meV_per_atom": 7}, "structure": {"cell": {"a": 7.327, "c": 6.76}, "sites": [["Rb", "2d", "1/3", "2/3", 0.2983], ["Na", "1a", 0, 0, 0], ["Ir", "1b", 0, 0, 0.5], ["Br", "6i", 0.1627, 0.8373, 0.7116]], "relaxed_in": "r²SCAN+rVV10", "before_relaxation": {"source": "a calculated one, made by putting other elements into a structure from the Materials Project or the Crystallography Open Database and relaxing it with the learned potential PET-OMat", "space_group": "P-3m1", "cell": {"a": 7.673, "c": 7.165}, "sites": [["Rb", "2d", "1/3", "2/3", 0.3364], ["Na", "1a", 0, 0, 0], ["Ir", "1b", 0, 0, 0.5], ["Br", "6i", 0.1549, 0.8451, 0.7051]]}}, "notes_on_the_results": {"notes": ["DFT reaches this structure both by itself and after a learned potential has taken the relaxation's first steps. No distortion of lower symmetry was looked for, except any that an order of spins or orbitals brings, so the crystal may be unstable against one.", "Through its 6 Br, Na shares faces with 2 Ir. Through its 6 Br, Ir shares faces with 2 Na. That count leaves out Rb.", "No moments survive from a start with parallel spins.", "The band gap is indirect, from M to L. The least direct gap lies at L."], "on_the_method": {"known_error": "On compounds with a large volume per atom in our tests, it missed measured formation enthalpies by 0.06 eV per atom and volumes by 1.7% on average. Its competing phases and elements may have used any of our builds. Put on one zero, their energies agreed within 0.13 meV per atom in nine of ten, but about one magnetic run in fifty ended in another state."}}, "run_times": {"relaxation_and_ground_state": ["r²SCAN+rVV10 single point, 4 runs (10 atoms): from 5 s (3×3×3 k-mesh) to 13 s (36 k-points, spin-polarised) on 4 vCPUs, summing to 39 s.", "r²SCAN+rVV10 relaxation, 2 runs (10 atoms, 5 steps): 9 s (36 k-points) and 9 s (18 k-points) on 4 vCPUs (AMD EPYC).", "r²SCAN+rVV10 single point with band energies, 3 runs (10 atoms, 48 k-points): from 12 s (bands at 11 k-points) to 18 s (bands at 41 k-points) on 4 vCPUs (Intel Xeon), summing to 46 s.", "r²SCAN+rVV10+SOC single point with band energies, 2 runs (10 atoms, 3×3×3 k-mesh): 6 s (with a search for the band edges over many further k-points) and 14 s (bands at 9 k-points) on 16 vCPUs.", "Together these used 12 vCPU-minutes."]}}